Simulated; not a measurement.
{"formula": "Hf3ZrO8", "space_group": "I-42m", "property": "surface energy and band edges", "of": {"face": "(1 1 4)", "terminations": ["half a plane of O, with half a plane of O at 0.61 Å and HfZr at 0.83 Å beneath it as cut", "half a plane of O, with half a plane of O at 0.60 Å and 2 Hf at 0.82 Å beneath it as cut"]}, "method": {"name": "r²SCAN on a slab, with HSE06 for the band edges that are marked so", "program": "dft", "known_error": "In our tests on ten faces, ionisation energies were on average 0.4 eV off in HSE06 and 0.8 in r²SCAN, and up to 1.1 and 1.7 too low (MgO), and seven faces' affinities 0.3 and 0.4 eV off on average, and up to 0.9 and 1.2; the surface energy is untested."}, "notes": ["The band edges are the crystal's own, and leave out the face's states in the gap, which either side may hold.", "The cut isn't flat, but goes round some atoms.", "The cut breaks 18.9 Hf–O (2.06 to 2.39 Å) and 6.3 Zr–O (2.07 to 2.39 Å) bonds per nm², for the two new faces together.", "The slab's two sides differ, so its energy and stress are their means, and any pair of numbers is in the order of the terminations.", "The slab is bare and stoichiometric. A learned potential (PET-OMat) chose its cut and starting positions, from which r²SCAN relaxed it, with its middle held. A reconstruction may have been missed.", "The values leave out spin–orbit coupling.", "The remaining notes are on the crystal's structure and ground state.", "The gap in r²SCAN is typically 20 to 30% too narrow, by our tests."], "values": {"mean_surface_energy_J_per_m2": 1.27, "ionisation_energy_eV": [8.3, 8.32], "electron_affinity_eV": [3.27, 3.29], "ionisation_energy_hse06_eV": [9.03, 9.05], "electron_affinity_hse06_eV": [2.87, 2.89], "filled_surface_states_above_valence_top_eV": 1.12, "mean_tensile_surface_stress_averaged_over_directions_N_per_m": 4.3, "outer_atoms_move_out_from_slab_middle_A": [{"O": 0.11}, {"O": 0.1}]}, "structure": {"cell": {"a": 5.067, "c": 10.419}, "sites": [["Hf", "2a", 0, 0, 0], ["Hf", "4d", 0, 0.5, 0.25], ["Zr", "2b", 0, 0, 0.5], ["O", "8i", 0.2487, 0.2487, 0.0985], ["O", "8i", 0.2498, 0.2498, 0.3478]], "relaxed_in": "r²SCAN", "starting_structure": "an ordered model of a disordered alloy, made by putting other elements into a structure from the Materials Project or the Crystallography Open Database and relaxing it with the learned potential PET-OMat", "slab": {"atoms": 96, "thickness_A": 16.9, "surface_cell": {"a": 7.17, "b": 9.56, "gamma": 68.0}}}, "ground_state": {"method": "r²SCAN", "program": "dft", "energy_above_hull_meV_per_atom": 43, "magnetic_order": "none"}, "run_times": {"this_property": ["The learned potential PET-OMat, first guess at the structure, which DFT may not use (12 atoms): 14 s on 4 vCPUs (AMD EPYC).", "The learned potential PET-OMat, screening and relaxations of candidate slabs, 3 runs (at most 128 atoms): from 86 s (1 face) to 6.5 min (12 faces) on 16 vCPUs (AMD EPYC), summing to 10 min.", "r²SCAN single point, 6 runs (cell with vacuum): from 20 s (48 atoms, 12 k-points) to 88 s (96 atoms, 9 k-points) on 16 vCPUs (AMD EPYC), summing to 5.1 min.", "r²SCAN single point, 9 runs: from 12 s (12 atoms, 108 k-points) to 63 s (36 atoms, 16 k-points, cell with vacuum) on 4 vCPUs, summing to 3.9 min.", "r²SCAN relaxation in a fixed cell, 6 runs (cell with vacuum): from 12 s (24 atoms, 16 k-points, 5 steps) to 2.2 min (96 atoms, 9 k-points, 8 steps) on 16 vCPUs (AMD EPYC), summing to 5.0 min.", "r²SCAN single point with band energies, 3 runs (cell with vacuum): from 23 s (36 atoms, 16 k-points, bands at 24 k-points) to 2.1 min (96 atoms, 9 k-points, bands at 15 k-points) on 16 vCPUs (AMD EPYC), summing to 3.6 min.", "r²SCAN single point with band energies (12 atoms, 75 k-points, bands at 1 k-point): 8 s on 4 vCPUs (AMD EPYC).", "HSE06 single point with band energies (12 atoms, 75 k-points, bands at 5 k-points): 19 s on 16 vCPUs (AMD EPYC).", "HSE06 single point, 3 runs (cell with vacuum): from 1.7 min (24 atoms, 9 k-points) to 88 min (60 atoms, 4 k-points) on 16 vCPUs (AMD EPYC), summing to 99 min.", "Together these used 33 vCPU-hours.", "These runs were for 3 cuts of its faces together."]}}